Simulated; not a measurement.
{"formula": "Na4MnPu3S8", "space_group": "R-3m", "property": "band gap", "method": {"name": "HSE06, without phonons or spin–orbit coupling", "program": "The DFT code, with its own PAW data", "known_error": "We have no test on such magnets, and in our tests on four magnetic dioxides of actinides HSE06 missed the measured gap by 0.3 eV on average."}, "notes": ["HSE06 can hold up moments and open a false gap in a compound that is really a metal, as many with one d electron or a mixed valence are.", "HSE06 with spin–orbit coupling isn't set up here for magnets.", "Spin–orbit coupling, which is left out, splits a partly filled f shell, and may change this gap markedly.", "The remaining notes are on the crystal's structure and ground state.", "A partly filled 5f shell has several states in r²SCAN, and a calculation can end in one that is up to 0.1 eV per atom above the lowest, with another gap and another ranking of the magnetic orders.", "Without a U, r²SCAN can turn an insulating sulfide or selenide with moments into a metal, as r²SCAN did GaV₄S₈ in our tests, though most such metals had no gap in HSE06 either.", "r²SCAN can give a metal moments that are too large, or that the real one lacks, and can choose the wrong order."], "caution": "The crystal's structure or ground state is in some doubt; see the notes after the results.", "values": {"band_gap_eV": 0.54, "gap_type": null, "least_direct_gap_eV": null, "band_gap_with_spin_orbit_eV": null}, "structure": {"cell": {"a": 7.969, "c": 19.742}, "sites": [["Na", "3a", 0, 0, 0], ["Na", "9e", 0.5, 0, 0], ["Mn", "3b", 0, 0, 0.5], ["Pu", "9d", 0.5, 0, 0.5], ["S", "6c", 0, 0, 0.245], ["S", "18h", 0.1623, 0.8377, 0.5744]], "relaxed_in": "r²SCAN", "starting_structure": "a calculated one from the Alexandria database"}, "ground_state": {"method": "r²SCAN", "program": "dft", "energy_above_hull_meV_per_atom": 6, "band_gap_eV": 0.0, "band_gap_with_spin_orbit_eV": 0.0, "magnetic_order": "ferrimagnetic", "kind_of_order_is_decided_in_this_method": false}, "notes_on_the_results": {"notes": ["By itself the majority spin has a gap of 0.54 eV, and the minority spin one of 2.91.", "The band edges were sought over the whole zone, but the least direct gap wasn't.", "HSE06's state is the lowest that the DFT code found in a search among other orbitals, spin states and valences, in the ground state's cell and magnetic order.", "It lies 3.7 meV per atom below the state that HSE06 reaches without a search, which has no gap.", "Atoms of Pu whose moments are alike in size in r²SCAN, at about 4.48 μB, have from 4.34 to 4.80 μB in it.", "Its electrons have less symmetry than the structure, which wasn't relaxed in that state.", "A distortion would probably widen the gap.", "The DFT code warns that a still lower state of the electrons may exist.", "The search can miss a lower state, and doesn't try orders of the charges or orbitals that need a larger cell.", "The gap is from a k-mesh of 50 points, and changes by under 1% on one of 182.", "The structure was relaxed as a metal's, since r²SCAN leaves it no gap.", "The remaining notes are on the crystal's structure and ground state.", "The ground state's moments on plutonium are the spins alone, without the orbital moments that spin–orbit coupling brings. The real moments on plutonium, and their order, may be quite different, or they may vanish.", "The magnetic order is undecided, since the lowest states are too close to rank with confidence.", "The Mn ions lie on a symmetry axis and, by a rough count from the net moment, may have their d level partly filled. Uniform strains that split it led to no clearly lower state, but no run started from a Jahn–Teller distortion that alternates from ion to ion. So r²SCAN could have missed a gap that needs such a distortion, or an order of the orbitals or charges.", "The ground state's Fermi level lies less than 0.1 eV below a gap of about 0.4 eV, with 1 hole between them for every 16 atoms. r²SCAN puts the filled 5f levels of plutonium too high and the empty ones too low, which can close a gap, and then makes its magnetic order unreliable.", "Spin–orbit coupling takes the ground state's density of states at the Fermi level from 0.50 to 0.61 per eV per atom."]}, "run_times": {"this_property": ["HSE06 single point (16 atoms, 50 k-points, spin-polarised): 1.7 min on 16 vCPUs (Intel Xeon).", "HSE06 search for a lower state of the electrons (16 atoms, 50 k-points, spin-polarised): 44 min on 16 vCPUs (Intel Xeon).", "HSE06 single point with a search for the band edges (16 atoms, 50 k-points, spin-polarised): 2.2 min on 16 vCPUs (Intel Xeon).", "HSE06 single point with a search for the band edges, on a denser k-mesh (16 atoms, 182 k-points, spin-polarised): 4.6 min on 16 vCPUs (Intel Xeon).", "Together these used 14 vCPU-hours."]}}